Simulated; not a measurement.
{"material": "amorphous Si₀.₇Hf₀.₃O₁.₇₁N₀.₁₉ on GaN", "family": "amorphous insulators on GaN and silicon carbide", "design": {"channel": "GaN", "host": "Si", "guest": "Hf", "share": 0.3, "nitrogen": 0.1}, "what": "one periodic stack of amorphous Si₀.₇Hf₀.₃O₁.₇₁N₀.₁₉ and GaN(0001), with two interfaces", "formula": "Ga120Hf12H18N128O77Si28", "method": "Quenched from the melt with the learned potential PET-MAD, and partly relaxed in r²SCAN with the channel's inner planes held. The barriers use this stack's line-up, HSE06 edges for the channel, and dielectric-dependent PBE0 edges for the vibrating glass. The channel is two mirrored halves, whose backs are capped with hydrogen and face each other across a gap.", "check_against_measurements": {"summary": "Barriers for holes were compared with 18 photoemission values from three groups, mostly of simple oxides on GaN. A change of insulator within one group's values was 0.63 eV off, against 1.03 eV for predicting no change, but among the metal oxides alone it was hardly better than predicting no change. Barriers for electrons failed the same check (1.6 eV off, no better than no change), and oxynitrides, the interface's own dipole and the other properties are unchecked.", "properties": {"barrier for holes": {"bar": "missed, with an error in a change of 0.63 eV, where 0.5 was allowed and predicting no change gives 1.03", "least_change_taken_as_resolved": "0.65 eV"}}, "failed": {"barrier for electrons": "an error in a change of 1.63 eV, against a bar of 0.50 and 1.60 for predicting no change"}}, "known_limit": "Against 12 measured cases on GaN and SiC, ten of this method's conduction edges were within about 0.8 eV, as often high as low. MgO's was about 3 eV too low, and that of an oxide of Al and Ti 1.5 eV too high. So a change in the barrier for electrons between insulators was no better than predicting none.", "caveats": ["By our own rule, a cell is partly crystallised if its cations' strongest Bragg peak is over half a perfect crystal's. Glassy ones have 0.15 to 0.4 of it, and some lie between.", "The hybrid's gaps of these glasses can miss those of real films by about 2 eV either way. Silica's is 9.9 eV against a measured 8.9 (Afanas'ev and Stesmans, 2000), and MgO's barriers on GaN are 2.3 eV for holes and 0.1 for electrons, against a measured 1.2 and 2.8 (Supardan and colleagues, 2019)."], "against_photoemission": "This very pair wasn't compared. In the check's SiO₂ on GaN, the barrier for holes is within 0.1 eV of the median of 2 series of measurements (whose values span 1.2 eV). Nitrogen moves the valence edge, and this design may miss by another amount.", "quench_ps": 13.8, "partly_crystallised": false, "strongest_bragg_peak_of_the_cations": 0.222, "barriers_ev": {"electrons": 2.812, "holes": 1.622}, "r2scan_gap_at_one_k_point_ev": 1.916, "largest_force_left_ev_angstrom": 0.038, "structure_from_learned_potential": {"lattice_angstrom": [[9.567, 5.524, 0.0], [-9.567, 5.524, 0.0], [0.0, 0.0, 47.552]], "sites_fractional": [["Ga", 0.0075, 0.5056, 0.5888], ["Ga", 0.1601, 0.8308, 0.5905], ["Ga", 0.0014, 0.0117, 0.5928], ["Ga", 0.1743, 0.3353, 0.5902], ["Ga", 0.3369, 0.6753, 0.5865], ["Ga", 0.3353, 0.167, 0.5934], ["Ga", 0.5052, 0.5053, 0.5902], ["Ga", 0.6707, 0.8396, 0.5887], ["Ga", 0.5098, 0.0053, 0.5893], ["Ga", 0.6859, 0.3452, 0.5899], ["Ga", 0.8327, 0.6722, 0.5911], ["Ga", 0.8236, 0.1722, 0.5902], ["N", 0.1666, 0.6703, 0.5747], ["N", 0.3347, 0.9988, 0.5792], ["N", 0.1732, 0.1689, 0.577], ["N", 0.3389, 0.5054, 0.5767], ["N", 0.5058, 0.8389, 0.5751], ["N", 0.5076, 0.3368, 0.5801], ["N", 0.666, 0.6689, 0.5757], ["N", 0.8367, 0.0121, 0.5772], ["N", 0.6663, 0.1751, 0.574], ["N", 0.8448, 0.5129, 0.5759], ["N", 0.9962, 0.8425, 0.5776], ["N", 0.0033, 0.3337, 0.5781], ["Ga", 0.1657, 0.6671, 0.5345], ["Ga", 0.3334, 0.9998, 0.5366], ["Ga", 0.1672, 0.1659, 0.5361], ["Ga", 0.3342, 0.5003, 0.5353], ["Ga", 0.5015, 0.8346, 0.5346], ["Ga", 0.5009, 0.3331, 0.5366], ["Ga", 0.6666, 0.6666, 0.5352], ["Ga", 0.8348, 0.0022, 0.5359], ["Ga", 0.6671, 0.1677, 0.5343], ["Ga", 0.8348, 0.5022, 0.5352], ["Ga", 0.9986, 0.8347, 0.5363], ["Ga", 0.0002, 0.3328, 0.536], ["N", 0.0, 0.5, 0.522], ["N", 0.1667, 0.8333, 0.522], ["N", 0.0, 0.0, 0.522], ["N", 0.1667, 0.3333, 0.522], ["N", 0.3333, 0.6667, 0.522], ["N", 0.3333, 0.1667, 0.522], ["N", 0.5, 0.5, 0.522], ["N", 0.6667, 0.8333, 0.522], ["N", 0.5, 0.0, 0.522], ["N", 0.6667, 0.3333, 0.522], ["N", 0.8333, 0.6667, 0.522], ["N", 0.8333, 0.1667, 0.522], ["Ga", 0.0, 0.5, 0.4808], ["Ga", 0.1667, 0.8333, 0.4808], ["Ga", 0.0, 0.0, 0.4808], ["Ga", 0.1667, 0.3333, 0.4808], ["Ga", 0.3333, 0.6667, 0.4808], ["Ga", 0.3333, 0.1667, 0.4808], ["Ga", 0.5, 0.5, 0.4808], ["Ga", 0.6667, 0.8333, 0.4808], ["Ga", 0.5, 0.0, 0.4808], ["Ga", 0.6667, 0.3333, 0.4808], ["Ga", 0.8333, 0.6667, 0.4808], ["Ga", 0.8333, 0.1667, 0.4808], ["N", 0.1667, 0.6667, 0.4673], ["N", 0.3333, 1.0, 0.4673], ["N", 0.1667, 0.1667, 0.4673], ["N", 0.3333, 0.5, 0.4673], ["N", 0.5, 0.8333, 0.4673], ["N", 0.5, 0.3333, 0.4673], ["N", 0.6667, 0.6667, 0.4673], ["N", 0.8333, 1.0, 0.4673], ["N", 0.6667, 0.1667, 0.4673], ["N", 0.8333, 0.5, 0.4673], ["N", 0.0, 0.8333, 0.4673], ["N", 1.0, 0.3333, 0.4673], ["Ga", 0.1667, 0.6667, 0.4262], ["Ga", 0.3333, 1.0, 0.4262], ["Ga", 0.1667, 0.1667, 0.4262], ["Ga", 0.3333, 0.5, 0.4262], ["Ga", 0.5, 0.8333, 0.4262], ["Ga", 0.5, 0.3333, 0.4262], ["Ga", 0.6667, 0.6667, 0.4262], ["Ga", 0.8333, 1.0, 0.4262], ["Ga", 0.6667, 0.1667, 0.4262], ["Ga", 0.8333, 0.5, 0.4262], ["Ga", 0.0, 0.8333, 0.4262], ["Ga", 1.0, 0.3333, 0.4262], ["N", 0.0, 0.5, 0.4127], ["N", 0.1667, 0.8333, 0.4127], ["N", 0.0, 0.0, 0.4127], ["N", 0.1667, 0.3333, 0.4127], ["N", 0.3333, 0.6667, 0.4127], ["N", 0.3333, 0.1667, 0.4127], ["N", 0.5, 0.5, 0.4127], ["N", 0.6667, 0.8333, 0.4127], ["N", 0.5, 0.0, 0.4127], ["N", 0.6667, 0.3333, 0.4127], ["N", 0.8333, 0.6667, 0.4127], ["N", 0.8333, 0.1667, 0.4127], ["Ga", 0.0, 0.5, 0.3716], ["Ga", 0.1667, 0.8333, 0.3716], ["Ga", 0.0, 0.0, 0.3716], ["Ga", 0.1667, 0.3333, 0.3716], ["Ga", 0.3333, 0.6667, 0.3716], ["Ga", 0.3333, 0.1667, 0.3716], ["Ga", 0.5, 0.5, 0.3716], ["Ga", 0.6667, 0.8333, 0.3716], ["Ga", 0.5, 0.0, 0.3716], ["Ga", 0.6667, 0.3333, 0.3716], ["Ga", 0.8333, 0.6667, 0.3716], ["Ga", 0.8333, 0.1667, 0.3716], ["N", 0.1667, 0.6667, 0.3581], ["N", 0.3333, 1.0, 0.3581], ["N", 0.1667, 0.1667, 0.3581], ["N", 0.3333, 0.5, 0.3581], ["N", 0.5, 0.8333, 0.3581], ["N", 0.5, 0.3333, 0.3581], ["N", 0.6667, 0.6667, 0.3581], ["N", 0.8333, 1.0, 0.3581], ["N", 0.6667, 0.1667, 0.3581], ["N", 0.8333, 0.5, 0.3581], ["N", 0.0, 0.8333, 0.3581], ["N", 1.0, 0.3333, 0.3581], ["H", 0.3333, 1.0, 0.3367], ["H", 0.1667, 0.1667, 0.3367], ["H", 0.3333, 0.5, 0.3367], ["H", 0.5, 0.8333, 0.3367], ["H", 0.6667, 0.6667, 0.3367], ["H", 0.6667, 0.1667, 0.3367], ["H", 0.8333, 0.5, 0.3367], ["H", 0.0, 0.8333, 0.3367], ["H", 1.0, 0.3333, 0.3367], ["Ga", 0.9946, 0.4961, 0.0008], ["Ga", 0.1622, 0.8288, 0.002], ["Ga", 0.9998, 0.9994, 0.0], ["Ga", 0.1673, 0.3347, 0.0009], ["Ga", 0.325, 0.6633, 0.0015], ["Ga", 0.3355, 0.1687, 0.0023], ["Ga", 0.4986, 0.5001, 0.9979], ["Ga", 0.6548, 0.8247, 0.9998], ["Ga", 0.4977, 0.9917, 0.9993], ["Ga", 0.6658, 0.331, 0.0027], ["Ga", 0.8286, 0.6623, 0.9993], ["Ga", 0.8348, 0.1621, 0.0005], ["N", 0.1584, 0.6629, 0.0153], ["N", 0.3318, 0.9982, 0.0127], ["N", 0.1677, 0.1656, 0.0143], ["N", 0.3343, 0.4996, 0.0132], ["N", 0.4936, 0.829, 0.0156], ["N", 0.5002, 0.3339, 0.014], ["N", 0.6637, 0.6623, 0.0129], ["N", 0.828, 0.9903, 0.0133], ["N", 0.665, 0.1621, 0.0123], ["N", 0.8293, 0.4971, 0.0146], ["N", 0.9954, 0.8307, 0.0128], ["N", 0.9985, 0.3326, 0.0142], ["Ga", 0.1659, 0.6659, 0.0554], ["Ga", 0.3337, 0.9996, 0.0545], ["Ga", 0.1664, 0.1666, 0.055], ["Ga", 0.3342, 0.5002, 0.0543], ["Ga", 0.4996, 0.8328, 0.0552], ["Ga", 0.5003, 0.3346, 0.055], ["Ga", 0.6661, 0.666, 0.054], ["Ga", 0.8322, 0.9979, 0.0543], ["Ga", 0.6665, 0.1654, 0.0543], ["Ga", 0.8337, 0.5004, 0.0551], ["Ga", 0.9988, 0.8328, 0.0543], ["Ga", 0.0001, 0.3336, 0.0547], ["N", 0.0, 0.5, 0.0681], ["N", 0.1667, 0.8333, 0.0681], ["N", 0.0, 0.0, 0.0681], ["N", 0.1667, 0.3333, 0.0681], ["N", 0.3333, 0.6667, 0.0681], ["N", 0.3333, 0.1667, 0.0681], ["N", 0.5, 0.5, 0.0681], ["N", 0.6667, 0.8333, 0.0681], ["N", 0.5, 0.0, 0.0681], ["N", 0.6667, 0.3333, 0.0681], ["N", 0.8333, 0.6667, 0.0681], ["N", 0.8333, 0.1667, 0.0681], ["Ga", 0.0, 0.5, 0.1092], ["Ga", 0.1667, 0.8333, 0.1092], ["Ga", 0.0, 0.0, 0.1092], ["Ga", 0.1667, 0.3333, 0.1092], ["Ga", 0.3333, 0.6667, 0.1092], ["Ga", 0.3333, 0.1667, 0.1092], ["Ga", 0.5, 0.5, 0.1092], ["Ga", 0.6667, 0.8333, 0.1092], ["Ga", 0.5, 0.0, 0.1092], ["Ga", 0.6667, 0.3333, 0.1092], ["Ga", 0.8333, 0.6667, 0.1092], ["Ga", 0.8333, 0.1667, 0.1092], ["N", 0.1667, 0.6667, 0.1227], ["N", 0.3333, 1.0, 0.1227], ["N", 0.1667, 0.1667, 0.1227], ["N", 0.3333, 0.5, 0.1227], ["N", 0.5, 0.8333, 0.1227], ["N", 0.5, 0.3333, 0.1227], ["N", 0.6667, 0.6667, 0.1227], ["N", 0.8333, 1.0, 0.1227], ["N", 0.6667, 0.1667, 0.1227], ["N", 0.8333, 0.5, 0.1227], ["N", 0.0, 0.8333, 0.1227], ["N", 1.0, 0.3333, 0.1227], ["Ga", 0.1667, 0.6667, 0.1639], ["Ga", 0.3333, 1.0, 0.1639], ["Ga", 0.1667, 0.1667, 0.1639], ["Ga", 0.3333, 0.5, 0.1639], ["Ga", 0.5, 0.8333, 0.1639], ["Ga", 0.5, 0.3333, 0.1639], ["Ga", 0.6667, 0.6667, 0.1639], ["Ga", 0.8333, 1.0, 0.1639], ["Ga", 0.6667, 0.1667, 0.1639], ["Ga", 0.8333, 0.5, 0.1639], ["Ga", 0.0, 0.8333, 0.1639], ["Ga", 1.0, 0.3333, 0.1639], ["N", 0.0, 0.5, 0.1773], ["N", 0.1667, 0.8333, 0.1773], ["N", 0.0, 0.0, 0.1773], ["N", 0.1667, 0.3333, 0.1773], ["N", 0.3333, 0.6667, 0.1773], ["N", 0.3333, 0.1667, 0.1773], ["N", 0.5, 0.5, 0.1773], ["N", 0.6667, 0.8333, 0.1773], ["N", 0.5, 0.0, 0.1773], ["N", 0.6667, 0.3333, 0.1773], ["N", 0.8333, 0.6667, 0.1773], ["N", 0.8333, 0.1667, 0.1773], ["Ga", 0.0, 0.5, 0.2185], ["Ga", 0.1667, 0.8333, 0.2185], ["Ga", 0.0, 0.0, 0.2185], ["Ga", 0.1667, 0.3333, 0.2185], ["Ga", 0.3333, 0.6667, 0.2185], ["Ga", 0.3333, 0.1667, 0.2185], ["Ga", 0.5, 0.5, 0.2185], ["Ga", 0.6667, 0.8333, 0.2185], ["Ga", 0.5, 0.0, 0.2185], ["Ga", 0.6667, 0.3333, 0.2185], ["Ga", 0.8333, 0.6667, 0.2185], ["Ga", 0.8333, 0.1667, 0.2185], ["N", 0.1667, 0.6667, 0.2319], ["N", 0.3333, 1.0, 0.2319], ["N", 0.1667, 0.1667, 0.2319], ["N", 0.3333, 0.5, 0.2319], ["N", 0.5, 0.8333, 0.2319], ["N", 0.5, 0.3333, 0.2319], ["N", 0.6667, 0.6667, 0.2319], ["N", 0.8333, 1.0, 0.2319], ["N", 0.6667, 0.1667, 0.2319], ["N", 0.8333, 0.5, 0.2319], ["N", 0.0, 0.8333, 0.2319], ["N", 1.0, 0.3333, 0.2319], ["H", 0.3333, 1.0, 0.2534], ["H", 0.1667, 0.1667, 0.2534], ["H", 0.3333, 0.5, 0.2534], ["H", 0.5, 0.8333, 0.2534], ["H", 0.6667, 0.6667, 0.2534], ["H", 0.6667, 0.1667, 0.2534], ["H", 0.8333, 0.5, 0.2534], ["H", 0.0, 0.8333, 0.2534], ["H", 1.0, 0.3333, 0.2534], ["N", 0.4375, 0.5059, 0.8544], ["Si", 0.0179, 0.1735, 0.9516], ["Si", 0.553, 0.9964, 0.6524], ["O", 0.9793, 0.0769, 0.7713], ["Hf", 0.2606, 0.3333, 0.8384], ["O", 0.4572, 0.7829, 0.9165], ["O", 0.7635, 0.8038, 0.8548], ["O", 0.4308, 0.9569, 0.7126], ["O", 0.6692, 0.6986, 0.6708], ["O", 0.1776, 0.702, 0.6689], ["O", 0.6295, 0.6302, 0.7993], ["O", 0.8864, 0.0169, 0.8209], ["O", 0.1542, 0.3123, 0.9631], ["Hf", 0.3149, 0.8028, 0.8958], ["Hf", 0.7864, 0.5834, 0.7521], ["O", 0.9646, 0.6718, 0.7795], ["Si", 0.9663, 0.1112, 0.6563], ["O", 0.2463, 0.1495, 0.8474], ["Si", 0.021, 0.3739, 0.802], ["Si", 0.5342, 0.9746, 0.7949], ["N", 0.6734, 0.9506, 0.7846], ["Si", 0.8306, 0.5051, 0.9486], ["O", 0.6553, 0.544, 0.8832], ["O", 0.0091, 0.1856, 0.9182], ["O", 0.4045, 0.1485, 0.6858], ["O", 0.0172, 0.0557, 0.6304], ["O", 0.1483, 0.6773, 0.9166], ["Si", 0.4635, 0.8007, 0.9511], ["O", 0.4166, 0.2226, 0.7657], ["O", 0.697, 0.3379, 0.8652], ["Hf", 0.6902, 0.3235, 0.8201], ["Hf", 0.4401, 0.4602, 0.8939], ["Hf", 0.4833, 0.4194, 0.7856], ["O", 0.8116, 0.6305, 0.961], ["O", 0.3949, 0.9681, 0.6488], ["O", 0.046, 0.0396, 0.9614], ["O", 0.6226, 0.0399, 0.6216], ["N", 0.4647, 0.747, 0.738], ["O", 0.2186, 0.2249, 0.7292], ["Si", 0.1911, 0.9972, 0.8348], ["Si", 0.5161, 0.1145, 0.7003], ["Hf", 0.1801, 0.1282, 0.7647], ["N", 0.4089, 0.9381, 0.7699], ["O", 0.1045, 0.3641, 0.8291], ["O", 0.2247, 0.7271, 0.742], ["Si", 0.2023, 0.2986, 0.7014], ["Si", 0.2873, 0.7928, 0.834], ["Hf", 0.6573, 0.6081, 0.8406], ["O", 0.2926, 0.5449, 0.6623], ["N", 0.296, 0.6783, 0.963], ["O", 0.9197, 0.2233, 0.6441], ["O", 0.1424, 0.9503, 0.7474], ["O", 0.224, 0.3446, 0.6271], ["N", 0.5172, 0.3312, 0.9118], ["O", 0.9761, 0.0711, 0.8706], ["O", 0.1471, 0.0571, 0.9078], ["Si", 0.5705, 0.3015, 0.7505], ["Si", 0.6756, 0.4098, 0.8926], ["O", 0.4953, 0.4989, 0.6361], ["O", 0.9409, 0.6898, 0.674], ["Si", 0.3218, 0.0609, 0.6575], ["O", 0.4949, 0.9554, 0.9617], ["O", 0.1199, 0.4664, 0.7768], ["O", 0.8054, 0.4686, 0.9154], ["O", 0.0686, 0.1926, 0.6826], ["Si", 0.3343, 0.4317, 0.6507], ["O", 0.8391, 0.5988, 0.8304], ["Si", 0.6942, 0.8451, 0.6575], ["Si", 0.2192, 0.6198, 0.6465], ["Si", 0.9109, 0.365, 0.6438], ["Hf", 0.6023, 0.7485, 0.7661], ["O", 0.5495, 0.3861, 0.8246], ["O", 0.4111, 0.5453, 0.7712], ["O", 0.8826, 0.2238, 0.7951], ["O", 0.4338, 0.8465, 0.8181], ["O", 0.0628, 0.4971, 0.6307], ["O", 0.6829, 0.4757, 0.6739], ["Si", 0.0907, 0.7795, 0.6585], ["Si", 0.3999, 0.8536, 0.7387], ["O", 0.7564, 0.7426, 0.7483], ["O", 0.3824, 0.1782, 0.9609], ["O", 0.1653, 0.9426, 0.6677], ["O", 0.1526, 0.8212, 0.9613], ["O", 0.8922, 0.4219, 0.6737], ["O", 0.3252, 0.7153, 0.6229], ["Si", 0.9085, 0.9438, 0.8477], ["O", 0.6706, 0.3566, 0.9614], ["O", 0.5996, 0.2209, 0.726], ["O", 0.1413, 0.716, 0.8147], ["O", 0.1994, 0.9933, 0.8007], ["O", 0.279, 0.6987, 0.8599], ["O", 0.2305, 0.309, 0.886], ["O", 0.8722, 0.1482, 0.9641], ["O", 0.1953, 0.4309, 0.715], ["Si", 0.8425, 0.53, 0.6848], ["O", 0.7961, 0.336, 0.6202], ["O", 0.5898, 0.1222, 0.812], ["O", 0.7115, 0.8289, 0.6248], ["O", 0.932, 0.4514, 0.8141], ["O", 0.56, 0.8632, 0.6645], ["O", 0.7574, 0.5937, 0.6254], ["Hf", 0.2693, 0.5593, 0.7462], ["O", 0.0274, 0.8978, 0.8434], ["Si", 0.9649, 0.6139, 0.8111], ["Si", 0.6576, 0.5725, 0.6513], ["Hf", 0.2277, 0.0092, 0.9386], ["O", 0.0773, 0.7666, 0.6249], ["O", 0.2779, 0.9239, 0.8486], ["Si", 0.0924, 0.1543, 0.8943], ["O", 0.5782, 0.7661, 0.9645], ["O", 0.2784, 0.2949, 0.7978], ["O", 0.3371, 0.1605, 0.6319], ["O", 0.6242, 0.1195, 0.6766], ["O", 0.3349, 0.355, 0.6797], ["O", 0.5735, 0.4511, 0.742], ["O", 0.3374, 0.9737, 0.9127], ["Hf", 0.1856, 0.8433, 0.7715], ["Si", 0.1445, 0.6637, 0.9504], ["N", 0.9867, 0.5267, 0.9615], ["Si", 0.514, 0.3304, 0.9473], ["Si", 0.8518, 0.0623, 0.7908], ["O", 0.8514, 0.5351, 0.7187], ["N", 0.6887, 0.388, 0.7778], ["O", 0.8302, 0.9799, 0.6707], ["O", 0.4859, 0.4503, 0.9598]]}, "structure_after_r2scan": {"lattice_angstrom": [[9.567, 5.524, 0.0], [-9.567, 5.524, 0.0], [0.0, 0.0, 47.552]], "sites_fractional": [["Ga", 0.006, 0.5024, 0.5889], ["Ga", 0.159, 0.8279, 0.5901], ["Ga", 1.0, 0.0095, 0.5925], ["Ga", 0.1732, 0.3329, 0.59], ["Ga", 0.3359, 0.6725, 0.5863], ["Ga", 0.3339, 0.1644, 0.5929], ["Ga", 0.5047, 0.5034, 0.5904], ["Ga", 0.6703, 0.838, 0.5886], ["Ga", 0.5093, 0.0033, 0.5889], ["Ga", 0.6848, 0.3439, 0.5896], ["Ga", 0.8311, 0.6692, 0.5908], ["Ga", 0.821, 0.1709, 0.5909], ["N", 0.1657, 0.6675, 0.5747], ["N", 0.3339, 0.9963, 0.5788], ["N", 0.172, 0.1667, 0.5768], ["N", 0.3385, 0.503, 0.5766], ["N", 0.5048, 0.8368, 0.575], ["N", 0.5063, 0.3349, 0.5798], ["N", 0.6652, 0.6671, 0.5755], ["N", 0.8354, 0.0108, 0.5772], ["N", 0.6646, 0.1737, 0.5739], ["N", 0.8441, 0.5106, 0.5757], ["N", 0.9953, 0.8401, 0.5776], ["N", 0.0026, 0.3315, 0.5779], ["Ga", 0.1656, 0.6667, 0.5346], ["Ga", 0.3333, 0.9995, 0.5365], ["Ga", 0.167, 0.1658, 0.5361], ["Ga", 0.3343, 0.5, 0.5354], ["Ga", 0.5015, 0.8343, 0.5347], ["Ga", 0.5008, 0.333, 0.5367], ["Ga", 0.6664, 0.6664, 0.5352], ["Ga", 0.8346, 0.0023, 0.5361], ["Ga", 0.6669, 0.1675, 0.5343], ["Ga", 0.835, 0.5019, 0.5352], ["Ga", 0.9984, 0.8344, 0.5363], ["Ga", 0.0001, 0.3324, 0.5361], ["N", 0.0, 0.5, 0.522], ["N", 0.1667, 0.8333, 0.522], ["N", 0.0, 0.0, 0.522], ["N", 0.1667, 0.3333, 0.522], ["N", 0.3333, 0.6667, 0.522], ["N", 0.3333, 0.1667, 0.522], ["N", 0.5, 0.5, 0.522], ["N", 0.6667, 0.8333, 0.522], ["N", 0.5, 0.0, 0.522], ["N", 0.6667, 0.3333, 0.522], ["N", 0.8333, 0.6667, 0.522], ["N", 0.8333, 0.1667, 0.522], ["Ga", 0.0, 0.5, 0.4808], ["Ga", 0.1667, 0.8333, 0.4808], ["Ga", 0.0, 0.0, 0.4808], ["Ga", 0.1667, 0.3333, 0.4808], ["Ga", 0.3333, 0.6667, 0.4808], ["Ga", 0.3333, 0.1667, 0.4808], ["Ga", 0.5, 0.5, 0.4808], ["Ga", 0.6667, 0.8333, 0.4808], ["Ga", 0.5, 0.0, 0.4808], ["Ga", 0.6667, 0.3333, 0.4808], ["Ga", 0.8333, 0.6667, 0.4808], ["Ga", 0.8333, 0.1667, 0.4808], ["N", 0.1667, 0.6667, 0.4673], ["N", 0.3333, 1.0, 0.4673], ["N", 0.1667, 0.1667, 0.4673], ["N", 0.3333, 0.5, 0.4673], ["N", 0.5, 0.8333, 0.4673], ["N", 0.5, 0.3333, 0.4673], ["N", 0.6667, 0.6667, 0.4673], ["N", 0.8333, 1.0, 0.4673], ["N", 0.6667, 0.1667, 0.4673], ["N", 0.8333, 0.5, 0.4673], ["N", 0.0, 0.8333, 0.4673], ["N", 1.0, 0.3333, 0.4673], ["Ga", 0.1667, 0.6667, 0.4262], ["Ga", 0.3333, 1.0, 0.4262], ["Ga", 0.1667, 0.1667, 0.4262], ["Ga", 0.3333, 0.5, 0.4262], ["Ga", 0.5, 0.8333, 0.4262], ["Ga", 0.5, 0.3333, 0.4262], ["Ga", 0.6667, 0.6667, 0.4262], ["Ga", 0.8333, 1.0, 0.4262], ["Ga", 0.6667, 0.1667, 0.4262], ["Ga", 0.8333, 0.5, 0.4262], ["Ga", 0.0, 0.8333, 0.4262], ["Ga", 1.0, 0.3333, 0.4262], ["N", 0.0, 0.5, 0.4127], ["N", 0.1667, 0.8333, 0.4127], ["N", 0.0, 0.0, 0.4127], ["N", 0.1667, 0.3333, 0.4127], ["N", 0.3333, 0.6667, 0.4127], ["N", 0.3333, 0.1667, 0.4127], ["N", 0.5, 0.5, 0.4127], ["N", 0.6667, 0.8333, 0.4127], ["N", 0.5, 0.0, 0.4127], ["N", 0.6667, 0.3333, 0.4127], ["N", 0.8333, 0.6667, 0.4127], ["N", 0.8333, 0.1667, 0.4127], ["Ga", 0.0, 0.5, 0.3716], ["Ga", 0.1667, 0.8333, 0.3716], ["Ga", 0.0, 0.0, 0.3716], ["Ga", 0.1667, 0.3333, 0.3716], ["Ga", 0.3333, 0.6667, 0.3716], ["Ga", 0.3333, 0.1667, 0.3716], ["Ga", 0.5, 0.5, 0.3716], ["Ga", 0.6667, 0.8333, 0.3716], ["Ga", 0.5, 0.0, 0.3716], ["Ga", 0.6667, 0.3333, 0.3716], ["Ga", 0.8333, 0.6667, 0.3716], ["Ga", 0.8333, 0.1667, 0.3716], ["N", 0.1667, 0.6667, 0.3581], ["N", 0.3333, 1.0, 0.3581], ["N", 0.1667, 0.1667, 0.3581], ["N", 0.3333, 0.5, 0.3581], ["N", 0.5, 0.8333, 0.3581], ["N", 0.5, 0.3333, 0.3581], ["N", 0.6667, 0.6667, 0.3581], ["N", 0.8333, 1.0, 0.3581], ["N", 0.6667, 0.1667, 0.3581], ["N", 0.8333, 0.5, 0.3581], ["N", 0.0, 0.8333, 0.3581], ["N", 1.0, 0.3333, 0.3581], ["H", 0.3333, 1.0, 0.3367], ["H", 0.1667, 0.1667, 0.3367], ["H", 0.3333, 0.5, 0.3367], ["H", 0.5, 0.8333, 0.3367], ["H", 0.6667, 0.6667, 0.3367], ["H", 0.6667, 0.1667, 0.3367], ["H", 0.8333, 0.5, 0.3367], ["H", 0.0, 0.8333, 0.3367], ["H", 1.0, 0.3333, 0.3367], ["Ga", 0.9964, 0.4968, 0.0002], ["Ga", 0.1629, 0.8284, 0.0017], ["Ga", 0.0009, 0.9996, 0.9998], ["Ga", 0.1675, 0.3341, 0.0004], ["Ga", 0.3266, 0.6634, 0.0007], ["Ga", 0.3368, 0.1692, 0.0021], ["Ga", 0.4991, 0.4989, 0.9978], ["Ga", 0.6564, 0.8258, 0.9992], ["Ga", 0.4984, 0.9924, 0.9991], ["Ga", 0.6676, 0.3317, 0.0024], ["Ga", 0.8297, 0.6628, 0.9988], ["Ga", 0.8358, 0.162, 1.0], ["N", 0.1605, 0.6632, 0.015], ["N", 0.3323, 0.9984, 0.0126], ["N", 0.169, 0.1661, 0.0141], ["N", 0.335, 0.4993, 0.0128], ["N", 0.4947, 0.8291, 0.0151], ["N", 0.5018, 0.3339, 0.0139], ["N", 0.6643, 0.6627, 0.0124], ["N", 0.8293, 0.9908, 0.0131], ["N", 0.6663, 0.1626, 0.0121], ["N", 0.8311, 0.498, 0.0143], ["N", 0.9965, 0.8308, 0.0126], ["N", 0.9992, 0.3327, 0.014], ["Ga", 0.166, 0.6659, 0.0552], ["Ga", 0.3337, 0.9996, 0.0545], ["Ga", 0.1667, 0.1668, 0.0549], ["Ga", 0.3341, 0.5002, 0.0541], ["Ga", 0.4996, 0.8328, 0.055], ["Ga", 0.5004, 0.3344, 0.055], ["Ga", 0.6662, 0.6662, 0.0538], ["Ga", 0.8323, 0.998, 0.0542], ["Ga", 0.6667, 0.1655, 0.0542], ["Ga", 0.8339, 0.5006, 0.0549], ["Ga", 0.9988, 0.8329, 0.0543], ["Ga", 0.0, 0.3337, 0.0546], ["N", 0.0, 0.5, 0.0681], ["N", 0.1667, 0.8333, 0.0681], ["N", 0.0, 0.0, 0.0681], ["N", 0.1667, 0.3333, 0.0681], ["N", 0.3333, 0.6667, 0.0681], ["N", 0.3333, 0.1667, 0.0681], ["N", 0.5, 0.5, 0.0681], ["N", 0.6667, 0.8333, 0.0681], ["N", 0.5, 0.0, 0.0681], ["N", 0.6667, 0.3333, 0.0681], ["N", 0.8333, 0.6667, 0.0681], ["N", 0.8333, 0.1667, 0.0681], ["Ga", 0.0, 0.5, 0.1092], ["Ga", 0.1667, 0.8333, 0.1092], ["Ga", 0.0, 0.0, 0.1092], ["Ga", 0.1667, 0.3333, 0.1092], ["Ga", 0.3333, 0.6667, 0.1092], ["Ga", 0.3333, 0.1667, 0.1092], ["Ga", 0.5, 0.5, 0.1092], ["Ga", 0.6667, 0.8333, 0.1092], ["Ga", 0.5, 0.0, 0.1092], ["Ga", 0.6667, 0.3333, 0.1092], ["Ga", 0.8333, 0.6667, 0.1092], ["Ga", 0.8333, 0.1667, 0.1092], ["N", 0.1667, 0.6667, 0.1227], ["N", 0.3333, 1.0, 0.1227], ["N", 0.1667, 0.1667, 0.1227], ["N", 0.3333, 0.5, 0.1227], ["N", 0.5, 0.8333, 0.1227], ["N", 0.5, 0.3333, 0.1227], ["N", 0.6667, 0.6667, 0.1227], ["N", 0.8333, 1.0, 0.1227], ["N", 0.6667, 0.1667, 0.1227], ["N", 0.8333, 0.5, 0.1227], ["N", 0.0, 0.8333, 0.1227], ["N", 1.0, 0.3333, 0.1227], ["Ga", 0.1667, 0.6667, 0.1639], ["Ga", 0.3333, 1.0, 0.1639], ["Ga", 0.1667, 0.1667, 0.1639], ["Ga", 0.3333, 0.5, 0.1639], ["Ga", 0.5, 0.8333, 0.1639], ["Ga", 0.5, 0.3333, 0.1639], ["Ga", 0.6667, 0.6667, 0.1639], ["Ga", 0.8333, 1.0, 0.1639], ["Ga", 0.6667, 0.1667, 0.1639], ["Ga", 0.8333, 0.5, 0.1639], ["Ga", 0.0, 0.8333, 0.1639], ["Ga", 1.0, 0.3333, 0.1639], ["N", 0.0, 0.5, 0.1773], ["N", 0.1667, 0.8333, 0.1773], ["N", 0.0, 0.0, 0.1773], ["N", 0.1667, 0.3333, 0.1773], ["N", 0.3333, 0.6667, 0.1773], ["N", 0.3333, 0.1667, 0.1773], ["N", 0.5, 0.5, 0.1773], ["N", 0.6667, 0.8333, 0.1773], ["N", 0.5, 0.0, 0.1773], ["N", 0.6667, 0.3333, 0.1773], ["N", 0.8333, 0.6667, 0.1773], ["N", 0.8333, 0.1667, 0.1773], ["Ga", 0.0, 0.5, 0.2185], ["Ga", 0.1667, 0.8333, 0.2185], ["Ga", 0.0, 0.0, 0.2185], ["Ga", 0.1667, 0.3333, 0.2185], ["Ga", 0.3333, 0.6667, 0.2185], ["Ga", 0.3333, 0.1667, 0.2185], ["Ga", 0.5, 0.5, 0.2185], ["Ga", 0.6667, 0.8333, 0.2185], ["Ga", 0.5, 0.0, 0.2185], ["Ga", 0.6667, 0.3333, 0.2185], ["Ga", 0.8333, 0.6667, 0.2185], ["Ga", 0.8333, 0.1667, 0.2185], ["N", 0.1667, 0.6667, 0.2319], ["N", 0.3333, 1.0, 0.2319], ["N", 0.1667, 0.1667, 0.2319], ["N", 0.3333, 0.5, 0.2319], ["N", 0.5, 0.8333, 0.2319], ["N", 0.5, 0.3333, 0.2319], ["N", 0.6667, 0.6667, 0.2319], ["N", 0.8333, 1.0, 0.2319], ["N", 0.6667, 0.1667, 0.2319], ["N", 0.8333, 0.5, 0.2319], ["N", 0.0, 0.8333, 0.2319], ["N", 1.0, 0.3333, 0.2319], ["H", 0.3333, 1.0, 0.2534], ["H", 0.1667, 0.1667, 0.2534], ["H", 0.3333, 0.5, 0.2534], ["H", 0.5, 0.8333, 0.2534], ["H", 0.6667, 0.6667, 0.2534], ["H", 0.6667, 0.1667, 0.2534], ["H", 0.8333, 0.5, 0.2534], ["H", 0.0, 0.8333, 0.2534], ["H", 1.0, 0.3333, 0.2534], ["N", 0.4405, 0.4958, 0.8529], ["Si", 0.0178, 0.1715, 0.9514], ["Si", 0.5564, 0.9921, 0.6513], ["O", 0.9864, 0.061, 0.7708], ["Hf", 0.2634, 0.3208, 0.8381], ["O", 0.4608, 0.7922, 0.9159], ["O", 0.7709, 0.7978, 0.8528], ["O", 0.4382, 0.9495, 0.7112], ["O", 0.6687, 0.6908, 0.6702], ["O", 0.179, 0.6964, 0.6686], ["O", 0.6385, 0.621, 0.7979], ["O", 0.8976, 0.0171, 0.8207], ["O", 0.1535, 0.3124, 0.9626], ["Hf", 0.3189, 0.8078, 0.8946], ["Hf", 0.794, 0.5778, 0.7526], ["O", 0.9749, 0.6617, 0.7792], ["Si", 0.9664, 0.1033, 0.6566], ["O", 0.261, 0.1421, 0.8471], ["Si", 0.0278, 0.3661, 0.801], ["Si", 0.5439, 0.9681, 0.7941], ["N", 0.6827, 0.9431, 0.7837], ["Si", 0.8346, 0.5068, 0.9482], ["O", 0.6579, 0.54, 0.882], ["O", 0.0108, 0.1815, 0.9178], ["O", 0.4082, 0.1402, 0.6847], ["O", 0.0156, 0.0491, 0.6302], ["O", 0.1539, 0.6825, 0.9158], ["Si", 0.4667, 0.8068, 0.9505], ["O", 0.4223, 0.2137, 0.7647], ["O", 0.7023, 0.3357, 0.8652], ["Hf", 0.6974, 0.3159, 0.8198], ["Hf", 0.4432, 0.4577, 0.8927], ["Hf", 0.4876, 0.4112, 0.7851], ["O", 0.8173, 0.6334, 0.9604], ["O", 0.3993, 0.9654, 0.6463], ["O", 0.046, 0.039, 0.9613], ["O", 0.6288, 0.0359, 0.6205], ["N", 0.4738, 0.7384, 0.7361], ["O", 0.2199, 0.2103, 0.7289], ["Si", 0.2013, 0.9883, 0.8353], ["Si", 0.5207, 0.1082, 0.6997], ["Hf", 0.188, 0.1166, 0.7648], ["N", 0.4229, 0.9335, 0.7684], ["O", 0.1096, 0.3537, 0.8279], ["O", 0.2362, 0.7226, 0.7412], ["Si", 0.2034, 0.287, 0.7018], ["Si", 0.2955, 0.7808, 0.8344], ["Hf", 0.6646, 0.6003, 0.8394], ["O", 0.2921, 0.5362, 0.6626], ["N", 0.3006, 0.6782, 0.9619], ["O", 0.922, 0.2172, 0.6445], ["O", 0.154, 0.9394, 0.7475], ["O", 0.2238, 0.3385, 0.6267], ["N", 0.5217, 0.3316, 0.9116], ["O", 0.9852, 0.0664, 0.87], ["O", 0.1502, 0.0527, 0.9082], ["Si", 0.5783, 0.2938, 0.7505], ["Si", 0.6793, 0.4075, 0.8924], ["O", 0.4925, 0.4909, 0.636], ["O", 0.9392, 0.6816, 0.6725], ["Si", 0.3243, 0.0545, 0.6566], ["O", 0.4907, 0.9587, 0.9613], ["O", 0.1272, 0.4639, 0.7764], ["O", 0.8098, 0.4724, 0.915], ["O", 0.0693, 0.1825, 0.6828], ["Si", 0.3319, 0.422, 0.6509], ["O", 0.8465, 0.5913, 0.8295], ["Si", 0.6939, 0.8373, 0.6572], ["Si", 0.2206, 0.6124, 0.6467], ["Si", 0.914, 0.3587, 0.6439], ["Hf", 0.61, 0.7412, 0.7651], ["O", 0.5588, 0.38, 0.8234], ["O", 0.4178, 0.5385, 0.7702], ["O", 0.8945, 0.2172, 0.792], ["O", 0.4378, 0.8397, 0.817], ["O", 0.0655, 0.4908, 0.6307], ["O", 0.6825, 0.4674, 0.6734], ["Si", 0.0911, 0.7718, 0.6579], ["Si", 0.4121, 0.8479, 0.7376], ["O", 0.763, 0.7348, 0.747], ["O", 0.3863, 0.1806, 0.9607], ["O", 0.1679, 0.9354, 0.6665], ["O", 0.1554, 0.8198, 0.9609], ["O", 0.8904, 0.4154, 0.6731], ["O", 0.326, 0.7063, 0.6229], ["Si", 0.9167, 0.939, 0.8471], ["O", 0.6747, 0.3588, 0.9611], ["O", 0.6054, 0.2171, 0.7247], ["O", 0.1486, 0.7039, 0.8154], ["O", 0.2149, 0.983, 0.8012], ["O", 0.2934, 0.6902, 0.8604], ["O", 0.2345, 0.3027, 0.8855], ["O", 0.8717, 0.1481, 0.9634], ["O", 0.1993, 0.4207, 0.715], ["Si", 0.842, 0.524, 0.6847], ["O", 0.8041, 0.3296, 0.6188], ["O", 0.5993, 0.115, 0.8115], ["O", 0.7124, 0.8213, 0.6243], ["O", 0.937, 0.4409, 0.8135], ["O", 0.5596, 0.8566, 0.663], ["O", 0.7487, 0.5798, 0.6242], ["Hf", 0.2767, 0.5535, 0.7457], ["O", 0.0356, 0.8931, 0.8425], ["Si", 0.9735, 0.6045, 0.811], ["Si", 0.6546, 0.563, 0.6511], ["Hf", 0.2346, 0.0089, 0.9388], ["O", 0.0766, 0.7567, 0.6243], ["O", 0.282, 0.9091, 0.85], ["Si", 0.0958, 0.1493, 0.8946], ["O", 0.5875, 0.7798, 0.9632], ["O", 0.2834, 0.2851, 0.7972], ["O", 0.3352, 0.1539, 0.6312], ["O", 0.6277, 0.1155, 0.6752], ["O", 0.3333, 0.3428, 0.6792], ["O", 0.5817, 0.4441, 0.7421], ["O", 0.3436, 0.9786, 0.9123], ["Hf", 0.1975, 0.8334, 0.7717], ["Si", 0.1486, 0.6647, 0.9497], ["N", 0.9906, 0.5265, 0.9606], ["Si", 0.5178, 0.3324, 0.9471], ["Si", 0.8609, 0.0541, 0.7901], ["O", 0.8555, 0.5318, 0.7183], ["N", 0.6968, 0.3777, 0.7773], ["O", 0.829, 0.9719, 0.6704], ["O", 0.4905, 0.4524, 0.9597]]}, "definitions": "The barrier for holes is the channel's valence edge less the insulator's, and that for electrons is the insulator's conduction edge less the channel's. By our own rule, the glass's valence edge passes over one filled level for every 20 anions, which in oxides usually puts it 0.2 to 0.7 eV under the highest, and with nitrogen can put it further. Its conduction edge passes over up to as many empty levels that are spread over fewer than ten atoms.", "run_times": ["r²SCAN and HSE06 on the channel's crystal (4 atoms): 11 s on 16 vCPUs (Intel Xeon).", "melt, quench and vibrations of the glass with PET-MAD, 6 runs (116 atoms): 943 to 2,788 s each on 4 vCPUs (AMD EPYC, Intel Xeon).", "r²SCAN relaxation of the glass in the DFT code, 6 runs (116 atoms): 164 to 532 s each on 16 vCPUs (AMD EPYC, Intel Xeon).", "levels of the glass in the DFT code, once with HSE06 and twice with dielectric-dependent PBE0, 6 runs (116 atoms): 365 to 622 s each on 16 vCPUs (AMD EPYC, Intel Xeon).", "melt and quench of the insulator on the channel with PET-MAD, 10 runs (293 atoms): 816 to 1,824 s each on 16 vCPUs (AMD EPYC, Intel Xeon).", "r²SCAN relaxation of the stack in the DFT code, 10 runs (383 atoms): 462 to 1,471 s each on 16 vCPUs (Intel Xeon)."]}